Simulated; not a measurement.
{"formula": "FeNb4C2S4", "space_group": "P2/m", "property": "altermagnetism and spin splitting", "method": {"name": "r²SCAN", "program": "dft", "known_error": "Its classing of a given order agreed with a second analysis for all 137 antiferromagnets in our tests, so it is as sure as the calculated order and structure."}, "notes": ["The remaining notes are on the crystal's structure and ground state.", "r²SCAN can give a metal moments that are too large, or that the real one lacks, and can choose the wrong order.", "r²SCAN puts the magnetic metals Cr, Fe and Co too low in energy beside many of their compounds, so this crystal's energy above the hull may be too high."], "structure": {"cell": {"a": 5.755, "b": 3.317, "c": 8.817, "beta": 101.89}, "sites": [["Fe", "1a", 0, 0, 0], ["Nb", "2m", 0.1199, 0, 0.3688], ["Nb", "2n", 0.3715, 0.5, 0.6326], ["C", "1f", 0, 0.5, 0.5], ["C", "1g", 0.5, 0, 0.5], ["S", "2m", 0.271, 0, 0.8251], ["S", "2n", 0.2314, 0.5, 0.1729]], "relaxed_in": "r²SCAN", "starting_structure": "a calculated one from the Materials Project"}, "values": {"is_altermagnet": false, "largest_spin_moment_within_a_sphere_μB": 3.17}, "ground_state": {"method": "r²SCAN", "program": "dft", "energy_above_hull_meV_per_atom": 18, "magnetic_order": "antiferromagnetic"}, "notes_on_the_results": {"notes": ["In the calculated order, spins are parallel out to 8.78 Å, and opposed in all of the Fe–Fe pairs at 8.82 Å and in all at 9.42 Å. The real crystal's pattern can be another.", "It isn't an altermagnet, since a translation takes one spin's atoms to the other's, which makes the two spins' bands the same at every k-point. None of the orders that were searched is one."]}}